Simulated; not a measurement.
{"formula": "AlPO4", "space_group": "P2_1", "property": "elastic stiffness", "method": {"name": "r²SCAN, from the stresses under strains of about 1% with the atoms relaxed, at 0 K", "program": "dft", "known_error": "In our tests of r²SCAN on semiconductors and insulators without moments, the bulk modulus was typically 6% from the measured one (167 crystals), and the shear modulus 4%, mostly too high (57)."}, "notes": ["The constants are the independent ones, in Voigt's notation, with x along a and y in the plane of a and b.", "The first three moduli are a polycrystal's, as Hill's means of Reuss's and Voigt's bounds, and they give the sound speeds and the Debye temperature. The hydrostatic bulk modulus is a single crystal's, in the limit of zero pressure. The minimum conductivity is Cahill's estimate of what vibrations alone would carry in the same solid fully disordered, at high temperature, and isn't the crystal's.", "An elastically stable crystal can still have unstable vibrations.", "The remaining notes are on the crystal's structure and ground state.", "A real form can lie above another if it is made at high pressure or temperature. DFT can also misrank two forms, as r²SCAN puts rutile above anatase, and hcp Co above bcc.", "The gap in r²SCAN is typically 20 to 30% too narrow, by our tests."], "caution": "The crystal's structure or ground state is in some doubt; see the notes after the results.", "structure": {"cell": {"a": 4.982, "b": 8.299, "c": 5.09, "beta": 119.03}, "sites": [["Al", "2a", 0.0743, 0, 0.3319], ["P", "2a", 0.2536, 0.6258, 0.3234], ["O", "2a", 0.0687, 0.5162, 0.418], ["O", "2a", 0.1501, 0.7994, 0.308], ["O", "2a", 0.203, 0.5718, 1.0158], ["O", "2a", 0.4049, 0.1149, 0.4502]], "relaxed_in": "r²SCAN", "starting_structure": "a calculated one from the Materials Project"}, "values": {"bulk_modulus_GPa": 17.1, "shear_modulus_GPa": 20.4, "young_modulus_GPa": 43.8, "poisson_ratio": 0.07, "elastically_stable": true, "elastic_constants_GPa": {"C11": 50.4, "C12": -18.9, "C13": -1.5, "C22": 54.9, "C23": 21.0, "C33": 60.0, "C44": 24.6, "C55": 12.4, "C66": 18.9, "C15": -1.6, "C25": 3.2, "C35": 1.5, "C46": -1.2}, "density_g_per_cm3": 2.2, "hydrostatic_bulk_modulus_GPa": 15.8, "bulk_modulus_bounds_GPa": [15.8, 18.5], "shear_modulus_bounds_GPa": [18.6, 22.2], "universal_anisotropy_index": 1.1, "bulk_over_shear_modulus": 0.84, "young_moduli_along_x_y_z_GPa": [43.2, 40.5, 51.2], "linear_compressibilities_along_x_y_z_per_TPa": [29.5, 25.3, 8.65], "longitudinal_sound_speed_km_per_s": 4.49, "transverse_sound_speed_km_per_s": 3.04, "mean_sound_speed_km_per_s": 3.32, "debye_temperature_K": 398, "minimum_lattice_thermal_conductivity_W_per_m_K": 0.95}, "measured": ["Measured on AlPO4 (α-quartz type, P3121): Debye temperature 492.5 K (298 K, from elastic constants, ultrasonic pulse).", "Measured on AlPO4 (α-quartz type, P3121): Poisson's ratio 0.09 (298 K, Hill average from single-crystal constants, ultrasonic pulse).", "Measured on AlPO4 (α-quartz type, P3121): bulk modulus 29.3 GPa (298 K, adiabatic, Hill average from single-crystal constants, ultrasonic pulse).", "Measured on AlPO4 (berlinite, P3121): bulk modulus 29.3 GPa (298 K, adiabatic, constant electric field).", "Measured on AlPO4 (berlinite, P3121): bulk modulus 36 GPa (single crystal, isothermal, K' assumed 4, diamond anvil cell XRD).", "Measured on AlPO4 (P3121): density 2.57 g/cm³ (printed as specific gravity).", "Measured on AlPO4 (phase not stated): density 2.57 g/cm³ (single crystal).", "Measured on AlPO4 (berlinite (trigonal), P3121): density 2.62 g/cm³ (from lattice parameters).", "Measured on AlPO4 (α-quartz type, P3121): longitudinal speed of sound 5.29 km/s (298 K, Hill average from single-crystal constants, ultrasonic pulse).", "Measured on AlPO4 (berlinite, P3121): shear modulus 33 GPa (298 K, isotropic average, constant electric field).", "Measured on AlPO4 (α-quartz type, P3121): transverse speed of sound 3.55 km/s (298 K, Hill average from single-crystal constants, ultrasonic pulse)."], "ground_state": {"method": "r²SCAN", "program": "dft", "energy_above_hull_meV_per_atom": 10, "magnetic_order": "none"}, "notes_on_the_results": {"notes": ["The remaining notes are on the crystal's structure and ground state.", "The crystal lies 10 meV per atom above another structure of this formula, a measured one (COD 9010367) in space group P3_121."]}, "run_times": {"this_property": ["r²SCAN relaxation in a fixed cell for the elastic constants, 6 runs (12 atoms, 108 k-points): from 19 s (2 steps) to 2.1 min (6 steps) on 4 vCPUs, summing to 5.0 min.", "r²SCAN relaxation in a fixed cell for the elastic constants, 3 runs (12 atoms, 108 k-points): from 13 s (7 steps) to 16 s (5 steps) on 16 vCPUs, summing to 43 s.", "Together these used 32 vCPU-minutes."]}}